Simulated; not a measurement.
{"formula": "InAl7N8", "space_group": "Cm", "property": "a dopant's or impurity's charge states, levels and formation energy", "of": {"defect": "B on N's site", "site": ["N", "2a", 0.6919, 0, 0.0059]}, "series": ["Guests on N's site in InAl7N8 (Cm)", "B on N's site in different crystals"], "results": {"r²SCAN": {"method": {"name": "r²SCAN supercell at one k-point, searched from several starting structures in PBEsol, corrected for its size, and set against HSE06's band edges, with the energies of the states that are stable or nearly so from a larger supercell of 128 atoms", "program": "VASP 6.6.1 for the supercells and the alignment of the band edges, and our DFT code for the host's permittivities, gap in HSE06 and competing phases, with our own scripts for the search, the relaxations and the size correction", "known_error": "As it's run here, against 16 measured levels of s and p elements on a site (12 in Si or Ge), this method was 0.09 eV off on average, or 7% of the gap (34% at worst), where guessing mid-gap is 31% off. That passed our mark. It gave no value for 2 more. The tests of the method as it's run here weren't blind: the calculation, and our rules for which values count, were refined after results on those cases had been seen, though nothing was fitted to them. Formation energies were checked only for 8 interstitial 3d metals in Si, and were 0.43 eV (16%) from measured ones on average, and mostly too low.", "formation_energies": "They are VASP's, all lowered by 0.13 eV, which is our DFT code's difference from it on single points at a charge of 0, each with its own elements. That is because VASP's PAW files here are lighter. At a charge of +6 the shifted energy still lies about 0.15 eV above our DFT code's."}, "values": {"host_band_gap_in_HSE06_eV": 4.53, "stable_charges": [6, 4, 1, 0, -1, -2], "further_charges_may_be_stable": true, "transition_levels": [{"charges": "+6/+4", "above_valence_band_eV": 0.29, "below_conduction_band_eV": 4.24}, {"charges": "+4/+1", "above_valence_band_eV": 1.29, "below_conduction_band_eV": 3.24}, {"charges": "+1/0", "above_valence_band_eV": 1.89, "below_conduction_band_eV": 2.64}, {"charges": "0/-1", "above_valence_band_eV": 2.69, "below_conduction_band_eV": 1.84}, {"charges": "-1/-2", "above_valence_band_eV": 3.54, "below_conduction_band_eV": 0.99}], "formation_energy_with_fermi_level_at_valence_band_top_eV": {"+6": 2.62, "+5": 3.12, "+4": 3.21, "+3": 4.52, "+2": 5.89, "+1": 7.09, "0": 8.98, "-1": 11.67, "-2": 15.21}, "formation_energy_with_fermi_level_in_mid_gap_eV": 8.98, "growth_for_these_energies": {"chemical_potentials_from_elements_at_0_K_eV": {"B": -2.55, "N": -0.2}, "in_equilibrium_with": ["the phases into which the crystal would decompose, in its place", "elemental In", "solid InN from the Materials Project", "solid BN from the Materials Project"]}, "unpaired_electrons": {"+6": 0, "+4": 0, "+1": 3, "0": 2, "-1": 1, "-2": 0}}, "bader_charges": {"method": "Bader's partition of r²SCAN's density in our DFT code, on VASP's structures and spins, in units of e. They are usually much smaller than formal charges.", "by_the_cell's_charge": {"+6": {"guest": 2.25, "atom_that_it_replaces": -2.48, "nearest_neighbours": [{"element": "N", "count": 3, "mean_charge": -2.34, "in_the_perfect_crystal": -2.34}]}, "+4": {"guest": 0.79, "atom_that_it_replaces": -2.48, "nearest_neighbours": [{"element": "N", "count": 2, "mean_charge": -2.46, "in_the_perfect_crystal": -2.49}]}, "+1": {"guest": -1.74, "atom_that_it_replaces": -2.48, "nearest_neighbours": [{"element": "Al", "count": 4, "mean_charge": 2.44, "in_the_perfect_crystal": 2.5}]}, "0": {"guest": -2.32, "atom_that_it_replaces": -2.48, "nearest_neighbours": [{"element": "Al", "count": 4, "mean_charge": 2.43, "in_the_perfect_crystal": 2.5}]}, "−1": {"guest": -2.88, "atom_that_it_replaces": -2.48, "nearest_neighbours": [{"element": "Al", "count": 4, "mean_charge": 2.42, "in_the_perfect_crystal": 2.5}]}, "−2": {"guest": -3.4, "atom_that_it_replaces": -2.48, "nearest_neighbours": [{"element": "Al", "count": 4, "mean_charge": 2.4, "in_the_perfect_crystal": 2.5}]}}}, "second_code": {"method": "Our DFT code repeated the stable states in r²SCAN as single points on VASP's structures and spins, with its own PAW files and its own energies of the elements. It then searched each for a lower electronic state, with the spin free and the atoms held. The structures, the band edges, any change in a larger supercell and any hydrogen-like estimate are taken from the first calculation, so those aren't checked.", "levels_above_valence_band": {"(+6/+4)": {"VASP_eV": 0.29, "dft_eV": 0.29, "difference_as_percent_of_the_gap": 0.1}, "(+4/+1)": {"VASP_eV": 1.29, "dft_eV": 1.33, "difference_as_percent_of_the_gap": 0.9}, "(+1/0)": {"VASP_eV": 1.89, "dft_eV": 1.92, "difference_as_percent_of_the_gap": 0.5}, "(0/−1)": {"VASP_eV": 2.69, "dft_eV": 2.69, "difference_as_percent_of_the_gap": -0.1}, "(−1/−2)": {"VASP_eV": 3.54, "dft_eV": 3.52, "difference_as_percent_of_the_gap": -0.5}}, "formation_energy_from_the_elements_in_mid_gap": {"VASP_eV": 6.76, "dft_eV": 6.62, "difference_as_percent": -2.0}, "search_by_charge": {"+6": "It found no state more than 0.05 eV lower.", "+4": "It found no state more than 0.05 eV lower.", "+1": "It found no state more than 0.05 eV lower.", "0": "It found no state more than 0.05 eV lower.", "−1": "It found no state more than 0.05 eV lower.", "−2": "It found no state more than 0.05 eV lower."}}, "g0w0": {"method": "Our DFT code ran G₀W₀ from r²SCAN, without spin–orbit coupling, on the host's own cell, with a k-mesh of 3×3×3, and on the defect's closed shells, with the supercell's 64 sites and one k-point. A closed shell's quasiparticle gives the level with the atoms held, and our own code corrects that for the cell's size, taking its charge as a point. VASP's energy of the relaxation that follows is added where an electron leaves, and subtracted where one arrives. A level that takes several electrons at once is the mean of its steps. These levels weren't converged in the cell's size or checked against measurements, and a d or f level can depend strongly on the functional from which G₀W₀ starts.", "host's_gap_eV": 5.17, "levels": {"(−1/−2)": {"r²SCAN's_level_as_percent_of_HSE06's_gap": 78, "G₀W₀'s_level_above_its_valence_band_eV": 3.73, "as_percent_of_its_gap": 72, "steps": [{"from_charge": -2, "to_charge": -1, "G₀W₀'s_level_with_the_atoms_held_eV": 2.91, "r²SCAN's_relaxation_energy_eV": 0.67, "change_in_a_larger_supercell_eV": 0.15}]}}}}, "HSE06": {"method": {"name": "HSE06 supercell at one k-point, with the atoms relaxed from where r²SCAN left them after a search in PBEsol, and corrected for its size, with r²SCAN's changes of energy in a larger supercell of 128 atoms", "program": "Our DFT code, after the semilocal runs in VASP 6.6.1, with our own scripts for the search, the relaxations and the size correction", "known_error": "As it's run here, against 18 measured levels of s and p elements on a site (13 in Si or Ge), this method was 0.08 eV off on average, or 9% of the gap (36% at worst), and mostly too high, where guessing mid-gap is 32% off. That passed our mark. The tests of the method as it's run here weren't blind: the calculation, and our rules for which values count, were refined after results on those cases had been seen, though nothing was fitted to them."}, "values": {"host_band_gap_eV": 4.54, "stable_charges": [6, 4, 1, 0, -1, -2], "transition_levels": [{"charges": "+6/+4", "above_valence_band_eV": 0.3, "below_conduction_band_eV": 4.24}, {"charges": "+4/+1", "above_valence_band_eV": 1.38, "below_conduction_band_eV": 3.16}, {"charges": "+1/0", "above_valence_band_eV": 1.81, "below_conduction_band_eV": 2.73}, {"charges": "0/-1", "above_valence_band_eV": 2.56, "below_conduction_band_eV": 1.98}, {"charges": "-1/-2", "above_valence_band_eV": 3.35, "below_conduction_band_eV": 1.19}], "capture_of_a_carrier": {"charge_before": -1, "captures": "hole", "zero_phonon_line_eV": 2.56, "relaxation_energy_eV": 0.73, "mean_phonon_energy_meV": 69, "huang_rhys_factor": 10.6, "classical_barrier_to_nonradiative_capture_eV": 1.15, "emission_peak_if_radiative_eV": 1.83, "emission_width_at_300_K_eV": 0.57}}}, "DD-RSH-CAM": {"method": {"name": "DD-RSH-CAM supercell at one k-point, with the atoms relaxed from where r²SCAN left them after a search in PBEsol, and corrected for its size, with r²SCAN's changes of energy in a larger supercell of 128 atoms", "program": "Our DFT code, after the semilocal runs in VASP 6.6.1, with our own scripts for the search, the relaxations and the size correction", "known_error": "As it's run here, against 16 measured levels of s and p elements on a site (13 in Si or Ge), this method was 0.10 eV off on average, or 10% of the gap (42% at worst), and mostly too high, where guessing mid-gap is 31% off. That passed our mark. It gave no value for 2 more. The tests of the method as it's run here weren't blind: the calculation, and our rules for which values count, were refined after results on those cases had been seen, though nothing was fitted to them."}, "values": {"host_band_gap_eV": 5.22, "stable_charges": [6, 4, 1, 0, -1, -2], "transition_levels": [{"charges": "+6/+4", "above_valence_band_eV": 0.87, "below_conduction_band_eV": 4.35}, {"charges": "+4/+1", "above_valence_band_eV": 1.92, "below_conduction_band_eV": 3.3}, {"charges": "+1/0", "above_valence_band_eV": 2.36, "below_conduction_band_eV": 2.86}, {"charges": "0/-1", "above_valence_band_eV": 3.11, "below_conduction_band_eV": 2.1}, {"charges": "-1/-2", "above_valence_band_eV": 3.89, "below_conduction_band_eV": 1.32}], "capture_of_a_carrier": {"charge_before": 1, "captures": "electron", "zero_phonon_line_eV": 2.86, "relaxation_energy_eV": 0.83, "mean_phonon_energy_meV": 66, "huang_rhys_factor": 12.6, "classical_barrier_to_nonradiative_capture_eV": 1.24, "emission_peak_if_radiative_eV": 2.03, "emission_width_at_300_K_eV": 0.6}}}}, "formation_energy_from_the_elements_in_mid_gap": {"about": "The guest comes from its element at 0 K, and any atom that it replaces returns to its own, so no compound limits their chemical potentials. The Fermi level is in the middle of HSE06's gap, and each method has its own lowest charge there. The elements have r²SCAN's structures and magnetic orders in each method, but for weak moments and moves worth under 0.05 eV, and any change that r²SCAN found in a larger supercell is added in each. Unless it's noted otherwise, the r²SCAN and rev-vdW-DF2 values are VASP's, shifted by our DFT code's difference from it on single points in r²SCAN. The HSE06 value comes from the same code and supercells as its levels, with no dispersion forces. The rev-vdW-DF2 value comes from single points in VASP on r²SCAN's structures and spins, at each charge within 0.5 eV of the lowest in r²SCAN. HSE06's and rev-vdW-DF2's formation energies haven't been checked against measurements.", "r²SCAN": {"program": "VASP, shifted towards our DFT code", "charge": 0, "energy_eV": 6.62}, "HSE06": {"program": "our DFT code", "charge": 0, "energy_eV": 6.53, "by_charge_with_fermi_level_at_valence_band_top_eV": {"+6": 0.0, "+4": 0.59, "+1": 4.72, "0": 6.53, "−1": 9.1, "−2": 12.44}}, "rev-vdW-DF2": {"program": "VASP, shifted towards our DFT code", "charge": 0, "energy_eV": 6.59}, "agreement": {"on_the_sign": "they agree", "spread_eV": 0.09, "spread_as_percent_of_the_mean_size": 1}}, "explaining_quantities": {"about": "These are for the first supercell, and the charges that came out stable, except those whose energy is only an estimate. Each functional relaxes from the last one's structure, and stops once it's predicted to gain under 8 meV more (16 in r²SCAN, after its first step), so distances may be a few hundredths of an Å off its own minimum, or still the last one's. One k-point can split bonds that should be equal, by as much as 6% for a soft centre in a narrow gap, and so a splitting of that size doesn't show a real distortion. A guest's move off its site may be false too. Orbitals are Kohn–Sham ones at the supercell's one k-point, which misses the band edges, and count from that functional's own valence-band top with no correction for the cell's charge, so they aren't transition levels. The nearest atoms needn't all be bonded.", "host_band_edges_on_r²SCAN's_structure_with_the_mean_potentials_aligned": {"r²SCAN": {"valence_band_top_eV": 0.0, "conduction_band_bottom_eV": 3.81}, "HSE06": {"valence_band_top_eV": -0.63, "conduction_band_bottom_eV": 3.9}}, "host_static_permittivity_in_r²SCAN_principal_values": [8.3, 8.3, 9.5], "r²SCAN": {"moments_and_shares": "within VASP's atomic spheres", "nearest_atoms_of_the_replaced_atom_Å": {"Al": [1.93, 1.93, 1.93, 1.95]}, "by_charge": {"+6": {"nearest_atoms_Å": {"N": [1.51, 1.52], "Al": [2.27]}, "guest_off_its_site_Å": 2.28, "largest_move_of_a_host_atom_Å": 1.63, "the_cell's_moment_μB": 0, "highest_filled_orbital": {"eV": -0.2, "percent_on_the_guest": 0}, "lowest_empty_orbital": {"eV": 2.93, "percent_on_the_guest": 2}}, "+4": {"nearest_atoms_Å": {"Al": [2.17, 2.17]}, "guest_off_its_site_Å": 1.9, "largest_move_of_a_host_atom_Å": 0.73, "the_cell's_moment_μB": 0, "highest_filled_orbital": {"eV": -0.14, "percent_on_the_guest": 0}, "lowest_empty_orbital": {"eV": 3.1, "percent_on_the_guest": 50}}, "+1": {"no_atom_moved_in_this_functional": true, "nearest_atoms_Å": {"Al": [2.18, 2.18, 2.18, 2.26]}, "guest_off_its_site_Å": 0.07, "largest_move_of_a_host_atom_Å": 0.38, "the_cell's_moment_μB": 3, "moment_on_the_guest_μB": 0.9, "highest_filled_orbital": {"eV": 0.15, "percent_on_the_guest": 37}, "lowest_empty_orbital": {"eV": 1.85, "percent_on_the_guest": 45}}, "0": {"no_atom_moved_in_this_functional": true, "nearest_atoms_Å": {"Al": [2.1, 2.1, 2.1, 2.15]}, "guest_off_its_site_Å": 0.01, "largest_move_of_a_host_atom_Å": 0.2, "the_cell's_moment_μB": 2, "moment_on_the_guest_μB": 0.59, "highest_filled_orbital": {"eV": 1.04, "percent_on_the_guest": 42}, "lowest_empty_orbital": {"eV": 2.28, "percent_on_the_guest": 44}}, "-1": {"nearest_atoms_Å": {"Al": [2.02, 2.04, 2.04, 2.08]}, "guest_off_its_site_Å": 0.04, "largest_move_of_a_host_atom_Å": 0.19, "the_cell's_moment_μB": 1, "moment_on_the_guest_μB": 0.29, "highest_filled_orbital": {"eV": 1.55, "percent_on_the_guest": 42}, "lowest_empty_orbital": {"eV": 2.68, "percent_on_the_guest": 41}}, "-2": {"nearest_atoms_Å": {"Al": [1.98, 1.98, 1.99, 2.03]}, "guest_off_its_site_Å": 0.06, "largest_move_of_a_host_atom_Å": 0.3, "the_cell's_moment_μB": 0, "highest_filled_orbital": {"eV": 1.84, "percent_on_the_guest": 41}, "lowest_empty_orbital": {"eV": 4.83, "percent_on_the_guest": 1}}}}, "HSE06": {"moments_and_shares": "Hirshfeld's and Voronoi's, in our DFT code", "nearest_atoms_of_the_replaced_atom_Å": {"Al": [1.93, 1.93, 1.93, 1.95]}, "by_charge": {"+6": {"nearest_atoms_Å": {"N": [1.5, 1.51], "Al": [2.27]}, "guest_off_its_site_Å": 2.28, "largest_move_of_a_host_atom_Å": 1.63, "the_cell's_moment_μB": 0, "highest_filled_orbital": {"eV": -0.21, "percent_on_the_guest": 0}, "lowest_empty_orbital": {"eV": 3.85, "percent_on_the_guest": 7}}, "+4": {"nearest_atoms_Å": {"Al": [2.17, 2.17]}, "guest_off_its_site_Å": 1.89, "largest_move_of_a_host_atom_Å": 0.72, "the_cell's_moment_μB": 0, "highest_filled_orbital": {"eV": -0.01, "percent_on_the_guest": 24}, "lowest_empty_orbital": {"eV": 3.95, "percent_on_the_guest": 39}}, "+1": {"nearest_atoms_Å": {"Al": [2.2, 2.2, 2.2, 2.28]}, "guest_off_its_site_Å": 0.06, "largest_move_of_a_host_atom_Å": 0.39, "the_cell's_moment_μB": 3, "moment_on_the_guest_μB": 1.33, "highest_filled_orbital": {"eV": 0.36, "percent_on_the_guest": 42}, "lowest_empty_orbital": {"eV": 2.8, "percent_on_the_guest": 45}}, "0": {"nearest_atoms_Å": {"Al": [2.11, 2.11, 2.11, 2.15]}, "guest_off_its_site_Å": 0.01, "largest_move_of_a_host_atom_Å": 0.21, "the_cell's_moment_μB": 2, "moment_on_the_guest_μB": 0.85, "highest_filled_orbital": {"eV": 1.3, "percent_on_the_guest": 42}, "lowest_empty_orbital": {"eV": 3.14, "percent_on_the_guest": 44}}, "-1": {"nearest_atoms_Å": {"Al": [2.03, 2.04, 2.05, 2.08]}, "guest_off_its_site_Å": 0.04, "largest_move_of_a_host_atom_Å": 0.17, "the_cell's_moment_μB": 1, "moment_on_the_guest_μB": 0.41, "highest_filled_orbital": {"eV": 1.66, "percent_on_the_guest": 42}, "lowest_empty_orbital": {"eV": 3.35, "percent_on_the_guest": 42}}, "-2": {"nearest_atoms_Å": {"Al": [1.99, 1.99, 1.99, 2.03]}, "guest_off_its_site_Å": 0.07, "largest_move_of_a_host_atom_Å": 0.3, "the_cell's_moment_μB": 0, "highest_filled_orbital": {"eV": 1.92, "percent_on_the_guest": 40}, "lowest_empty_orbital": {"eV": 5.59, "percent_on_the_guest": 1}}}}, "DD-RSH-CAM": {"moments_and_shares": "Hirshfeld's and Voronoi's, in our DFT code", "nearest_atoms_of_the_replaced_atom_Å": {"Al": [1.93, 1.94, 1.94, 1.96]}, "by_charge": {"+6": {"nearest_atoms_Å": {"N": [1.5, 1.51], "Al": [2.27]}, "guest_off_its_site_Å": 2.29, "largest_move_of_a_host_atom_Å": 1.63, "the_cell's_moment_μB": 0, "highest_filled_orbital": {"eV": -0.21, "percent_on_the_guest": 0}, "lowest_empty_orbital": {"eV": 4.71, "percent_on_the_guest": 7}}, "+4": {"nearest_atoms_Å": {"Al": [2.17, 2.18]}, "guest_off_its_site_Å": 1.89, "largest_move_of_a_host_atom_Å": 0.76, "the_cell's_moment_μB": 0, "highest_filled_orbital": {"eV": 0.21, "percent_on_the_guest": 28}, "lowest_empty_orbital": {"eV": 4.94, "percent_on_the_guest": 36}}, "+1": {"nearest_atoms_Å": {"Al": [2.2, 2.21, 2.21, 2.3]}, "guest_off_its_site_Å": 0.07, "largest_move_of_a_host_atom_Å": 0.41, "the_cell's_moment_μB": 3, "moment_on_the_guest_μB": 1.35, "highest_filled_orbital": {"eV": 0.38, "percent_on_the_guest": 44}, "lowest_empty_orbital": {"eV": 3.64, "percent_on_the_guest": 45}}, "0": {"nearest_atoms_Å": {"Al": [2.11, 2.12, 2.12, 2.16]}, "guest_off_its_site_Å": 0.01, "largest_move_of_a_host_atom_Å": 0.23, "the_cell's_moment_μB": 2, "moment_on_the_guest_μB": 0.86, "highest_filled_orbital": {"eV": 1.43, "percent_on_the_guest": 43}, "lowest_empty_orbital": {"eV": 3.99, "percent_on_the_guest": 44}}, "-1": {"nearest_atoms_Å": {"Al": [2.04, 2.05, 2.06, 2.09]}, "guest_off_its_site_Å": 0.03, "largest_move_of_a_host_atom_Å": 0.17, "the_cell's_moment_μB": 1, "moment_on_the_guest_μB": 0.41, "highest_filled_orbital": {"eV": 1.86, "percent_on_the_guest": 42}, "lowest_empty_orbital": {"eV": 4.27, "percent_on_the_guest": 42}}, "-2": {"nearest_atoms_Å": {"Al": [2.0, 2.0, 2.0, 2.04]}, "guest_off_its_site_Å": 0.06, "largest_move_of_a_host_atom_Å": 0.29, "the_cell's_moment_μB": 0, "highest_filled_orbital": {"eV": 2.12, "percent_on_the_guest": 40}, "lowest_empty_orbital": {"eV": 6.37, "percent_on_the_guest": 1}}}}}, "structure": {"host": {"relaxed_in": "r²SCAN", "relaxed_by": "our DFT code", "cell": {"a": 10.17, "b": 6.315, "c": 7.464, "beta": 132.77}, "sites": [["In", "2a", 0, 0, 0], ["Al", "2a", 0.0872, 0, 0.6678], ["Al", "2a", 0.5008, 0, 0.0076], ["Al", "2a", 0.5767, 0, 0.6676], ["Al", "4b", 0.2497, 0.2528, 0.5039], ["Al", "4b", 0.3373, 0.2498, 0.1753], ["N", "2a", 0.2086, 0, 0.0022], ["N", "2a", 0.277, 0, 0.6695], ["N", "2a", 0.6919, 0, 0.0059], ["N", "2a", 0.7506, 0, 0.6437], ["N", "4b", 0.0273, 0.2674, 0.1858], ["N", "4b", 0.439, 0.2528, 0.5054]], "starting_structure": "an ordered model of a disordered alloy, made by putting other elements into a structure from the Materials Project or the Crystallography Open Database and relaxing it with the learned potential PET-OMat"}, "defect_in_r²SCAN": {"supercell_vectors_Å": [[-5.07, 6.315, 5.478], [5.07, 6.315, -5.478], [-5.1, 6.315, -5.481]], "the_16_nearest_atoms_from_the_guest_by_charge_Å": {"+6": [["N", -1.35, 0.52, -0.21], ["N", 0.67, -1.02, -0.89], ["N", 0.58, 0.21, 1.38], ["Al", 2.09, -0.78, 0.44], ["Al", -1.53, 0.38, 1.67], ["In", -1.7, -1.28, -1.25], ["Al", 0.95, -1.35, 2.61], ["Al", 0.96, -2.93, -0.2], ["Al", -2.17, 1.9, -1.14], ["Al", 1.17, 1.9, 2.42], ["N", 0.45, -2.87, 1.61], ["Al", 1.14, -1.17, -2.93], ["N", -1.97, -1.24, 2.49], ["Al", -1.44, -2.82, 1.59], ["N", 3.56, 0.16, -0.13], ["N", -2.08, -2.95, -0.14]], "+4": [["N", 0.06, 1.29, 0.74], ["N", 0.06, -1.3, 0.74], ["Al", 0.89, 1.72, -0.97], ["Al", 0.89, -1.73, -0.97], ["Al", 0.93, 0.0, 1.98], ["Al", -1.98, 1.55, 0.83], ["Al", -1.98, -1.56, 0.83], ["N", -2.57, 0.0, 1.61], ["N", -2.55, 1.51, -0.91], ["N", -2.55, -1.51, -0.91], ["Al", -2.57, 0.0, -1.92], ["N", 2.75, 0.0, 1.78], ["N", 2.71, 1.69, -0.92], ["N", 2.71, -1.69, -0.92], ["N", 0.29, 0.0, 3.66], ["N", 0.3, 3.14, -1.93]], "+1": [["Al", 0.77, -1.75, 1.04], ["Al", 0.77, 1.75, 1.04], ["Al", 0.67, 0.0, -2.07], ["Al", -2.26, 0.0, 0.0], ["N", -2.51, 0.0, -1.89], ["N", -2.59, -1.51, 1.01], ["N", -2.59, 1.51, 1.01], ["In", 3.19, 0.0, -0.04], ["N", 0.04, -1.58, 2.77], ["N", 0.04, 1.58, 2.77], ["N", 0.26, -3.19, -0.03], ["N", 0.26, 3.19, -0.03], ["N", 0.02, 1.61, -2.79], ["N", 0.02, -1.62, -2.79], ["N", 2.54, 0.0, -2.03], ["N", 2.62, 1.71, 1.0]], "0": [["Al", 0.51, 0.0, -2.03], ["Al", 0.71, 1.67, 1.05], ["Al", 0.71, -1.67, 1.05], ["Al", -2.15, 0.0, -0.07], ["In", 3.05, 0.0, -0.05], ["N", 0.21, 3.16, -0.01], ["N", 2.42, 0.0, -2.05], ["N", 0.21, -3.16, -0.01], ["N", -2.66, 1.47, 0.99], ["N", -2.66, -1.47, 0.98], ["N", -0.03, -1.6, 2.79], ["N", -0.03, 1.59, 2.79], ["N", -2.62, 0.0, -1.92], ["N", -0.06, 1.63, -2.82], ["N", -0.06, -1.63, -2.82], ["N", 2.58, 1.73, 1.01]], "-1": [["Al", 0.61, -1.64, 1.01], ["Al", 0.69, 1.67, 0.94], ["Al", 0.5, 0.07, -1.98], ["Al", -2.07, -0.04, -0.04], ["In", 2.95, 0.01, -0.05], ["N", -0.05, 1.6, 2.74], ["N", 2.41, 0.01, -2.07], ["N", 0.17, -3.19, -0.02], ["N", -2.68, 1.45, 0.97], ["N", 2.51, -1.74, 1.01], ["N", -0.07, -1.58, -2.8], ["N", -0.07, -1.6, 2.8], ["N", 0.18, 3.22, -0.03], ["N", -2.64, 0.01, -1.91], ["N", -2.73, -1.48, 0.99], ["N", 2.56, 1.77, 1.01]], "-2": [["Al", 0.58, -1.63, 0.96], ["Al", 0.58, 1.63, 0.96], ["Al", 0.5, 0.0, -1.92], ["Al", -2.02, 0.0, 0.03], ["In", 2.8, 0.0, -0.03], ["N", 2.42, 0.0, -2.1], ["N", -0.1, -1.61, 2.8], ["N", -0.1, 1.61, 2.8], ["N", 0.14, -3.23, 0.0], ["N", 0.14, 3.23, 0.0], ["N", 2.49, 1.77, 1.04], ["N", 2.49, -1.77, 1.05], ["N", -2.67, 0.0, -1.86], ["N", -0.1, 1.62, -2.82], ["N", -0.1, -1.62, -2.82], ["N", -2.77, -1.47, 1.02]]}}}, "notes": {"on all the methods": ["Charges from +6 to −2 were calculated, in a supercell of 64 atoms whose images lie 9.8 Å apart. There, at one mean-value k-point, away from Γ, VASP relaxed 308 defect structures with PBEsol, and then, with r²SCAN, the best at each charge that the defect held. A relaxation stops, often at its first step in the second functional, once it is predicted to gain under 4 meV more in the first or 8 meV in the second (16 after its first step), and that gain is counted. One that runs out of steps may have up to 50 meV left. The size correction (after Kumagai and Oba) uses a static permittivity of 8.3 to 9.5 by axis. Of the structures in PBEsol, 76 began from random distortions on the reported site, at charges of +6, +5, +4, +3, +2, +1, 0, −1 and −2, and one of these came to no usable end. Where PBEsol left other forms near the best there, the lowest few were relaxed in r²SCAN too. Last, eleven in PBEsol began from the best structure of a nearby charge. That stage, with its finds carried to nearby charges, lowered the first supercell's own state by 1.65 eV at +6, 1.22 eV at +5 and 0.25 eV at +4. Since the first supercell's size can decide between close structures, six more of them, at charges of +6, +5 and +4, were relaxed in r²SCAN in a larger one too. So were two that came of relaxing a winner's structure at a nearby charge in the first supercell, at charges of +3 and +2. For the charge +4 such a structure lies 0.68 eV (15% of HSE06's gap) below the earlier choice there, and 0.30 eV above it in the first supercell. It takes that one's place in both cells. A structure that was replaced didn't go on to the hybrids, in which it could be the lower. Each of three sites of N had its own search through the charges. The numbers here are for the site N3, on which the defect costs least in r²SCAN, to within 0.05 eV, at a charge of 0. Of the six sites that N has, only three were calculated.", "The levels on the other sites are only for information, and are from r²SCAN's energies in the first supercell, counted from HSE06's valence-band top. On N2 it costs 0.20 eV more in mid-gap, and has (+4/+1) at 1.61 eV; (+1/0) at 1.76 eV; (0/−1) at 2.52 eV; (−1/−2) at 3.46 eV.", "Only the nearest neighbours are listed, so longer bonds may be left out.", "An element's sites are numbered in the order in which the structure lists them.", "Every value leaves out spin–orbit coupling, which in r²SCAN hardly changes the host's gap.", "The host was relaxed with its symmetry kept. On a coarser k-mesh that both codes took, VASP's gap with the supercell's PAW files differs from our DFT code's in HSE06 by −0.011 eV (−0.2%), and in DD-RSH-CAM by −0.041 eV (−0.8%). The conduction-band bottom is set by our DFT code's gap, so depths below it from VASP's cells would change by as much against VASP's own.", "DD-RSH-CAM's share of exact exchange comes from the electronic permittivity in r²SCAN, and wasn't made self-consistent. Fitted to the screening in the random-phase approximation on r²SCAN's bands, its inverse range is 1.43 Å⁻¹.", "The search can still miss a lower structure. In 91 settled defects of a random sample, twelve further random starting structures at each charge that they held lowered the least energy at some Fermi level by over 0.1 eV in 11, in r²SCAN's first supercell. The median of those falls was 0.4 eV (17% of the gap), and the largest 1.9 eV. Counting unstable charges too, 27 of 424 states fell by over 0.1 eV. This record's values include no such further random structures.", "At a charge of +4, the stage with random starts replaced the search's earlier state, for a gain of under 0.5 eV. That earlier state may not have gone on to any larger supercell or hybrid, where it could be the lower. ", "To scale any error here, 0.1 eV is 2.2% of this crystal's gap in HSE06. The tests and other runs of ours that the methods' notes cite mostly used earlier builds of the programs."], "on r²SCAN": ["Aligned by the mean electrostatic potential, HSE06's valence-band top lies 0.63 eV below r²SCAN's, and its conduction-band bottom 0.09 eV above r²SCAN's, whose gap is 3.81 eV with the supercell's settings. Unless it is said below, a deep level stays put while those edges move, so its depth changes by that edge's shift.", "With r²SCAN, VASP also relaxed the states that are stable or nearly so in a larger supercell, of 128 atoms whose images lie 12.0 Å apart, and corrected them likewise. That changed their energies by +1.07 eV at +6, +1.30 eV at +5, +0.21 eV at +4, +0.03 eV at +3, +0.06 eV at +2, −0.01 eV at +1, +0.07 eV at 0, +0.10 eV at −1 and +0.25 eV at −2. The results include those changes, while the structures and the relaxation that follows a capture are the first cell's. Any other charge takes the change of the nearest one that was repeated, or of that one's earlier structure where the larger cell chose another. Counting from the valence-band top, and with the structures that the larger cell chose, the first cell alone gave (+6/+5) at 0.26 eV; (+5/+4) at 1.18 eV; (+4/+1) at 1.37 eV; (+1/0) at 1.81 eV; (0/−1) at 2.66 eV; (−1/−2) at 3.39 eV. A still larger cell might move (+6/+4) and (−1/−2) by up to as much again, either way.", "The level (+6/+4) takes more than one electron at once (negative U), and there the charge +5 lies 0.20 eV higher. The level (+4/+1) takes more than one electron at once, but there the charge +3 lies 0.02 eV higher and +2 lies 0.09 eV higher, so near that a negative U isn't shown.", "At a charge of −2, it has 4 Al at 1.98 to 2.03 Å, where N had 4 Al at 1.94 Å. At a charge of −1, with one unpaired electron and 51% of the atoms' spin on one B, it has 4 Al at 2.02 to 2.08 Å, where N had 4 Al at 1.94 Å. At a charge of 0, with two unpaired electrons and 53% of the atoms' spin on one B, it has 4 Al at 2.10 to 2.15 Å, where N had 4 Al at 1.94 Å. At a charge of +1, with three unpaired electrons and 54% of the atoms' spin on one B, it has 4 Al at 2.18 to 2.26 Å, where N had 4 Al at 1.94 Å.", "By these energies the crystal can't form from N₂ at 1000 K and 1 bar (−1.03 eV for N), so, of the growths that its competing phases allow, the one that needs the least of that gas is taken, whether or not it is the best. These energies put the crystal 45 meV per atom above its competing phases of other formulas, so it is taken as level with them, which narrows the chemical potentials' range or fixes them.", "Of that relaxation, 0.23 eV is the correction for the cell's size, mostly for the ions' polarisation beyond it. The motion and its forces are only those within the cell. By the forces that set off that motion, the phonons' mean energy is 63 meV, and so the Huang–Rhys factor is 11. That makes the band 0.50 eV wide at half its height in the cold, and 0.54 eV at 300 K. The two states' parabolas cross 1.3 eV up, which is the classical barrier to capture without light. Any error in HSE06's gap passes into these energies. Stiff modes rule the phonons' mean energy, so the Huang–Rhys factor is a lower bound. In our tests of an earlier version of this method in GaN, emission peaks were 0.15 to 0.9 eV too low, or 4 to 26% of its gap.", "That near the valence-band top, and at so high a charge, (+6/+4) may not lie in the gap at all, given the error of the correction for the cell's size. At a charge of +6 the correction for the cell's size is 6.9 eV. It takes the charge as a point, and hasn't been tested here at so high a charge, so what rests on that state is less sure than usual.", "The size correction reaches 6.9 eV in the first supercell, so the energy at a charge of +6, +5, +4 and +3 is less sure. The level (+6/+4) lies inside r²SCAN's own valence band, and would leave the gap if it moved with that edge to HSE06's. Its structure at a charge of +6 isn't described here, and may differ by bonds that are broken or made. HSE06 often makes so wide a gap too narrow, by a few tenths of an eV or, in the widest, by over 2 eV, so levels may lie further from one edge or both than is given, and one just inside the true gap may be missed. The edges' error also passes into the formation energies of charged states, and of those with a shallow or localised carrier.", "The chemical potentials rest on energies at 0 K in r²SCAN, by our DFT code, of the elements, the host and any competing phases, each relaxed within its symmetry and searched for lower magnetic states in small cells. Those phases were picked from lists of known and predicted crystals by earlier calculations and learned potentials' estimates, so one may have been missed. Unmeasured cells that seem to be only the host with a little of the guest weren't counted."], "on HSE06": ["Our DFT code then relaxed the perfect cell and nine of the defect's structures in HSE06, on the same lattice. The perfect cell's atoms moved by up to 0.01 Å, which gained 0.01 eV, and the defect's structures were given the same moves beforehand. The valence-band top and the gap of 4.54 eV are HSE06's by our DFT code for the crystal's own cell, whose atoms were relaxed likewise, but on a k-mesh and with its symmetry kept. That widened the gap by 0.01 eV.", "At each structure's end our DFT code searched for a lower electronic state, with the net spin free. The atoms were held in that search, so it can miss a state that is lower only once they have moved. For the states that count it found none more than 0.03 eV lower.", "With r²SCAN, VASP also relaxed the states that are stable or nearly so in a larger supercell, of 128 atoms whose images lie 12.0 Å apart, and corrected them likewise. That changed their energies by +1.07 eV at +6, +1.30 eV at +5, +0.21 eV at +4, +0.03 eV at +3, +0.06 eV at +2, −0.01 eV at +1, +0.07 eV at 0, +0.10 eV at −1 and +0.25 eV at −2. HSE06 wasn't run in that cell, and its energies at those charges are given the same changes. A still larger cell might move a level by up to as much again, either way. Any other charge takes the change of the nearest one that was repeated, or of that one's earlier structure where the larger cell chose another.", "As the Fermi level rises through the gap, the defect's charge goes from +6 to +4, then +1, then 0, then −1, then −2. (+6/+4) lies 0.30 eV above the valence-band top and 4.24 eV below the conduction-band bottom. It takes more than one electron at once (negative U), and there the charge +5 lies 0.23 eV higher. (+4/+1) lies 1.38 eV above the valence-band top and 3.16 eV below the conduction-band bottom. It takes more than one electron at once (negative U), and there the charge +3 lies 0.14 eV higher and +2 lies 0.11 eV higher. (+1/0) lies 1.81 eV above the valence-band top and 2.73 eV below the conduction-band bottom. (0/−1) lies 2.56 eV above the valence-band top and 1.98 eV below the conduction-band bottom. (−1/−2) lies 3.35 eV above the valence-band top and 1.19 eV below the conduction-band bottom.", "Counting from the valence-band top, the study from r²SCAN's energies, in HSE06's gap of 4.53 eV on r²SCAN's structure, has (+6/+4) at 0.29 eV; (+4/+1) at 1.29 eV; (+1/0) at 1.89 eV; (0/−1) at 2.70 eV; (−1/−2) at 3.54 eV.", "At a charge of −2, it has 4 Al at 1.99 to 2.03 Å, where N had 4 Al at 1.94 Å. At a charge of −1, with one unpaired electron and 40% of the atoms' spin on one B, it has 4 Al at 2.03 to 2.08 Å, where N had 4 Al at 1.94 Å. At a charge of 0, with two unpaired electrons and 42% of the atoms' spin on one B, it has 4 Al at 2.11 to 2.15 Å, where N had 4 Al at 1.94 Å. At a charge of +1, with three unpaired electrons and 44% of the atoms' spin on one B, it has 4 Al at 2.20 to 2.28 Å, where N had 4 Al at 1.94 Å.", "The defect's own relaxation in HSE06 gained 0.01 eV at +6, 0.01 eV at +5, 0.01 eV at +4, 0.02 eV at +3, 0.01 eV at +2, 0.01 eV at +1, 0.01 eV at 0, 0.00 eV at −1 and 0.00 eV at −2.", "At a charge of −1 the defect can capture a hole from the valence-band top, which frees 2.56 eV. The atoms then move, by 1.7 amu^½ Å in mass-weighted distance, and give 0.73 eV to phonons, so the emission peaks at 1.83 eV. Of that relaxation, 0.22 eV is the correction for the cell's size, mostly for the ions' polarisation beyond it. The motion and its forces are only those within the cell. By the forces that set off that motion, the phonons' mean energy is 69 meV, and so the Huang–Rhys factor is 11. That makes the band 0.53 eV wide at half its height in the cold, and 0.57 eV at 300 K. The two states' parabolas cross 1.1 eV up, which is the classical barrier to capture without light. Any error in HSE06's gap passes into these energies. Stiff modes rule the phonons' mean energy, so the Huang–Rhys factor is a lower bound. This hybrid's light, as it's calculated here, wasn't checked against measurement.", "That near the valence-band top, and at so high a charge, (+6/+4) may not lie in the gap at all, given the error of the correction for the cell's size. At a charge of +6 the correction for the cell's size is 7.0 eV. It takes the charge as a point, and hasn't been tested here at so high a charge, so what rests on that state is less sure than usual.", "HSE06 often makes so wide a gap too narrow, by a few tenths of an eV or, in the widest, by over 2 eV, so levels may lie further from one edge or both than is given, and one just inside the true gap may be missed."], "on DD-RSH-CAM": ["Our DFT code then relaxed the perfect cell and nine of the defect's structures in DD-RSH-CAM, on the same lattice. The perfect cell's atoms moved by up to 0.01 Å, which gained 0.01 eV, and the defect's structures were given the same moves beforehand. The valence-band top and the gap of 5.22 eV are DD-RSH-CAM's by our DFT code for the crystal's own cell, whose atoms were relaxed likewise, but on a k-mesh and with its symmetry kept. That widened the gap by 0.01 eV. DD-RSH-CAM's share of exact exchange falls from 100% at short range to 22% at long range, which is the inverse of the crystal's electronic permittivity, and is half way between at 0.3 Å.", "At each structure's end our DFT code searched for a lower electronic state, with the net spin free. The atoms were held in that search, so it can miss a state that is lower only once they have moved. For the states that count it found none more than 0.03 eV lower.", "With r²SCAN, VASP also relaxed the states that are stable or nearly so in a larger supercell, of 128 atoms whose images lie 12.0 Å apart, and corrected them likewise. That changed their energies by +1.07 eV at +6, +1.30 eV at +5, +0.21 eV at +4, +0.03 eV at +3, +0.06 eV at +2, −0.01 eV at +1, +0.07 eV at 0, +0.10 eV at −1 and +0.25 eV at −2. DD-RSH-CAM wasn't run in that cell, and its energies at those charges are given the same changes. A still larger cell might move a level by up to as much again, either way. Any other charge takes the change of the nearest one that was repeated, or of that one's earlier structure where the larger cell chose another.", "As the Fermi level rises through the gap, the defect's charge goes from +6 to +4, then +1, then 0, then −1, then −2. (+6/+4) lies 0.87 eV above the valence-band top and 4.35 eV below the conduction-band bottom. It takes more than one electron at once (negative U), and there the charge +5 lies 0.38 eV higher. (+4/+1) lies 1.92 eV above the valence-band top and 3.30 eV below the conduction-band bottom. It takes more than one electron at once (negative U), and there the charge +3 lies 0.14 eV higher and +2 lies 0.16 eV higher. (+1/0) lies 2.36 eV above the valence-band top and 2.86 eV below the conduction-band bottom. (0/−1) lies 3.11 eV above the valence-band top and 2.10 eV below the conduction-band bottom. (−1/−2) lies 3.89 eV above the valence-band top and 1.32 eV below the conduction-band bottom.", "Counting from the valence-band top, the study from r²SCAN's energies, in HSE06's gap of 4.5 eV, has (+6/+4) at 0.29 eV; (+4/+1) at 1.29 eV; (+1/0) at 1.89 eV; (0/−1) at 2.70 eV; (−1/−2) at 3.54 eV.", "At a charge of −2, it has 4 Al at 2.00 to 2.04 Å, where N had 4 Al at 1.94 Å. At a charge of −1, with one unpaired electron and 40% of the atoms' spin on one B, it has 4 Al at 2.04 to 2.09 Å, where N had 4 Al at 1.94 Å. At a charge of 0, with two unpaired electrons and 43% of the atoms' spin on one B, it has 4 Al at 2.11 to 2.16 Å, where N had 4 Al at 1.94 Å. At a charge of +1, with three unpaired electrons and 45% of the atoms' spin on one B, it has 4 Al at 2.20 to 2.30 Å, where N had 4 Al at 1.94 Å.", "The defect's own relaxation in DD-RSH-CAM gained 0.02 eV at +6, 0.02 eV at +5, 0.03 eV at +4, 0.04 eV at +3, 0.02 eV at +2, 0.03 eV at +1, 0.02 eV at 0, 0.01 eV at −1 and 0.01 eV at −2.", "At a charge of +1 the defect can capture an electron from the conduction-band bottom, which frees 2.86 eV. The atoms then move, by 1.7 amu^½ Å in mass-weighted distance, and give 0.83 eV to phonons, so the emission peaks at 2.03 eV. Of that relaxation, 0.23 eV is the correction for the cell's size, mostly for the ions' polarisation beyond it. The motion and its forces are only those within the cell. By the forces that set off that motion, the phonons' mean energy is 66 meV, and so the Huang–Rhys factor is 13. That makes the band 0.55 eV wide at half its height in the cold, and 0.60 eV at 300 K. The two states' parabolas cross 1.2 eV up, which is the classical barrier to capture without light. Any error in DD-RSH-CAM's gap passes into these energies. Stiff modes rule the phonons' mean energy, so the Huang–Rhys factor is a lower bound. This hybrid's light, as it's calculated here, wasn't checked against measurement.", "At a charge of +6 the correction for the cell's size is 7.1 eV. It takes the charge as a point, and hasn't been tested here at so high a charge, so what rests on that state is less sure than usual."]}, "run_times": ["HSE06 single point, with a search for lower states, in our DFT code, 2 runs (64 atoms): 247 to 257 s each on 8 vCPUs (AMD EPYC, Intel Xeon).", "HSE06 relaxation, with a search for lower states, in our DFT code, 10 runs (64 atoms): 145 to 785 s each on 8 vCPUs (AMD EPYC, Intel Xeon).", "HSE06 band edges of the host in our DFT code (16 atoms): 20 s on 16 vCPUs (AMD EPYC).", "HSE06 relaxation of the host's own cell in our DFT code (16 atoms): 82 s on 8 vCPUs (Intel Xeon).", "HSE06 band edges of the host in our DFT code (16 atoms): 69 s on 8 vCPUs (Intel Xeon).", "DD-RSH-CAM single point, with a search for lower states, in our DFT code, 2 runs (64 atoms): 163 to 372 s each on 8 vCPUs (AMD EPYC, Intel Xeon).", "DD-RSH-CAM relaxation, with a search for lower states, in our DFT code, 10 runs (64 atoms): 249 to 867 s each on 8 vCPUs (AMD EPYC, Intel Xeon).", "DD-RSH-CAM band edges of the host in our DFT code (16 atoms): 29 s on 16 vCPUs (AMD EPYC).", "DD-RSH-CAM relaxation of the host's own cell in our DFT code (16 atoms): 123 s on 8 vCPUs (Intel Xeon).", "DD-RSH-CAM band edges of the host in our DFT code (16 atoms): 55 s on 8 vCPUs (Intel Xeon).", "HSE06 single point of a reference in our DFT code, 2 runs (2 to 12 atoms): 8 to 19 s each on 8 vCPUs (AMD EPYC).", "r²SCAN single point, with a search for lower states, in our DFT code, 7 runs (64 atoms): 34 to 116 s each on 8 vCPUs (AMD EPYC, Intel Xeon).", "r²SCAN single point of a reference in our DFT code, 2 runs (2 to 12 atoms): 3 s each on 8 vCPUs (AMD EPYC).", "G₀W₀ of the host in our DFT code (16 atoms): 14 s on 16 vCPUs (AMD EPYC).", "G₀W₀ of a doped supercell in our DFT code (64 atoms): 99 s on 16 vCPUs (Intel Xeon)."]}